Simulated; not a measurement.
{"formula": "WNi4Ru", "space_group": "F-43m", "property": "relaxed structure and formation energy", "method": {"name": "r²SCAN", "program": "dft", "known_error": "On magnetic metals in our tests, it missed measured formation enthalpies by 0.08 eV per atom and volumes by 2% on average. Its competing phases and elements may have used any of our builds. Put on one zero, their energies agreed within 0.13 meV per atom in nine of ten, but about one magnetic run in fifty ended in another state."}, "notes": ["A learned potential took the relaxation's first steps, and DFT finished it. No distortion of lower symmetry was looked for, except any that an order of spins or orbitals brings, so the crystal may be unstable against one.", "The values with spin–orbit coupling rest on a further run, with no atom moved and the spins started along c. All the others leave it out.", "The hull is built from a list of measured and predicted phases of these elements, in the same method. Most of those were relaxed by a learned potential and then loosely by DFT, which in a few left the potential's cell as it was.", "In our tests the cohesive energies of 22 transition metals missed by 0.4 eV per atom on average, and a compound carries its elements' errors in proportion.", "The states at the Fermi level are averaged over about 0.1 eV.", "The formation energy is relative to bcc W, ferromagnetic fcc Ni and hcp Ru.", "Our list of phases has no other structure of this formula, so none was compared.", "The magnetic orders were compared without spin–orbit coupling, which is strong on Ru, and can change which is lowest.", "r²SCAN can give a metal moments that are too large, or that the real one lacks, and can choose the wrong order."], "structure": {"cell": {"a": 6.535}, "sites": [["W", "4a", 0, 0, 0], ["Ni", "16e", 0.6246, 0.6246, 0.6246], ["Ru", "4c", 0.25, 0.25, 0.25]], "relaxed_in": "r²SCAN", "before_relaxation": {"source": "a calculated one from the Alexandria database", "space_group": "F-43m", "cell": {"a": 6.602}, "sites": [["W", "4a", 0, 0, 0], ["Ni", "16e", 0.6247, 0.6247, 0.6247], ["Ru", "4c", 0.25, 0.25, 0.25]]}}, "values": {"formation_energy_eV_per_atom": -0.008, "energy_above_hull_meV_per_atom": 44, "cohesive_energy_eV_per_atom": 5.49, "band_gap_eV": 0.0, "states_at_fermi_level_per_eV_per_atom": 0.46, "unenhanced_sommerfeld_coefficient_mJ_per_K2_per_mol_of_atoms": 1.1, "density_g_per_cm3": 12.37, "volume_Å3_per_atom": 11.63, "magnetic_order": "ferromagnetic", "kind_of_order_is_decided_in_this_method": true, "net_moment_μB_per_formula_unit": 1.96, "formation_energy_with_spin_orbit_eV_per_atom": -0.002, "band_gap_with_spin_orbit_eV": 0.0, "states_at_fermi_level_with_spin_orbit_per_eV_per_atom": 0.51, "dimensions_of_bonding": 3, "is_polar": false, "nearest_neighbours_Å": {"Ni–Ni": 2.3, "Ni–Ru": 2.71, "W–Ni": 2.71}, "neighbours": {"W": "12 Ni at 2.71 Å and 4 Ru at 2.83 Å", "Ni": "6 Ni (3 at 2.30 and 3 at 2.32 Å), 3 Ru at 2.71 Å and 3 W at 2.71 Å [icosahedron]", "Ru": "12 Ni at 2.71 Å and 4 W at 2.83 Å"}, "lowest_mixture_of_other_formulas": [{"formula": "WNi4", "space_group": "I4/m", "share_of_atoms": 0.714, "formation_energy_eV_per_atom": -0.061, "structure_is_from": "the Materials Project"}, {"formula": "WRu7", "space_group": "P-3m1", "share_of_atoms": 0.191, "formation_energy_eV_per_atom": -0.039, "structure_is_from": "our own calculations"}, {"formula": "Ni", "share_of_atoms": 0.095}], "energy_above_that_mixture_meV_per_atom": 44}, "run_times": {"relaxation_and_ground_state": ["The learned potential PET-OMat, first guess at the structure, which DFT may not use (6 atoms): 7 s on 4 vCPUs (AMD EPYC).", "r²SCAN single point, 10 runs: from 8 s (6 atoms, 8×8×8 k-mesh, light settings) to 42 s (12 atoms, 256 k-points, spin-polarised, light settings) on 4 vCPUs (Intel Xeon), summing to 4.0 min.", "r²SCAN single point, 2 runs (12 atoms, spin-polarised): 19 s (256 k-points, light settings) and 42 s (864 k-points) on 16 vCPUs (Intel Xeon).", "r²SCAN relaxation (6 atoms, 8×8×8 k-mesh, spin-polarised, 5 steps): 20 s on 4 vCPUs (Intel Xeon).", "r²SCAN relaxation (12 atoms, 256 k-points, spin-polarised, 4 steps): 16 s on 16 vCPUs (Intel Xeon).", "r²SCAN single point, 2 runs (12 atoms, 256 k-points, spin-polarised, light settings): 3.6 to 4.8 min each on 4 vCPUs (Intel Xeon).", "r²SCAN single point (12 atoms, 256 k-points, spin-polarised, light settings): 2.9 min on 16 vCPUs (AMD EPYC).", "r²SCAN single point with band energies (6 atoms, 12×12×12 k-mesh, bands at 108 k-points, spin-polarised): 55 s on 4 vCPUs (Intel Xeon).", "r²SCAN single point with density of states (6 atoms, 7×7×7 k-mesh, 14×14×14 k-mesh for the density of states, spin-polarised): 33 s on 4 vCPUs (Intel Xeon).", "r²SCAN+SOC single point with density of states (6 atoms, 7×7×7 k-mesh, 14×14×14 k-mesh for the density of states): 28 s on 16 vCPUs (Intel Xeon).", "Together these used 2.2 vCPU-hours."]}}